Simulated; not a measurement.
{"formula": "C14H15N3OS", "space_group": "P2_1", "property": "effective masses", "method": {"name": "r²SCAN+rVV10 without spin–orbit coupling or phonons, as the bare bands' conductivity masses, averaged over each edge's carriers at 300 K", "program": "The DFT code and BoltzTraP2 26.3.1"}, "notes": ["A carrier's mass is the harmonic mean over directions.", "The distance to the next band is the least at one k-point, among the states within 0.1 eV of the edge.", "A density-of-states mass gives the effective density of states at 300 K, and can lie under the conductivity mass where a band isn't parabolic.", "Values are capped at 50 mₑ. A heavier mass is only rough, and the interpolation's noise can make it far too light.", "Coordinates of k are in the reciprocal axes of the conventional cell.", "The remaining notes are on the crystal's structure and ground state.", "In a crystal of molecules, the gap in r²SCAN+rVV10 was typically 35 to 45% narrower than by G₀W₀ in our tests."], "structure": {"cell": {"a": 6.243, "b": 7.314, "c": 13.79, "beta": 102.28}, "sites": [["C", "2a", 0.0276, 0, 0.2169], ["C", "2a", 0.0365, 0.8807, 0.3814], ["C", "2a", 0.032, 0.0067, 0.4687], ["C", "2a", 0.1428, 0.0539, 0.139], ["C", "2a", 0.2165, 0.1774, 0.9826], ["C", "2a", 0.2426, 0.9488, 0.6801], ["C", "2a", 0.3297, 0.5492, 0.2671], ["C", "2a", 0.3469, 0.007, 0.1244], ["C", "2a", 0.3541, 0.0285, 0.6114], ["C", "2a", 0.3551, 0.9213, 0.7765], ["C", "2a", 0.3666, 0.0332, 0.3536], ["C", "2a", 0.3649, 0.1515, 0.4449], ["C", "2a", 0.3889, 0.0779, 0.0352], ["C", "2a", 0.4252, 0.4723, 0.1951], ["H", "2a", 0.0465, 0.4382, 0.4782], ["H", "2a", 0.0673, 0.6276, 0.5587], ["H", "2a", 0.0713, 0.9115, 0.6595], ["H", "2a", 0.1291, 0.7565, 0.4076], ["H", "2a", 0.1289, 0.345, 0.6571], ["H", "2a", 0.1586, 0.5916, 0.2489], ["H", "2a", 0.2075, 0.2523, 0.9141], ["H", "2a", 0.2721, 0.8596, 0.8299], ["H", "2a", 0.282, 0.2808, 0.4202], ["H", "2a", 0.3314, 0.4512, 0.1205], ["H", "2a", 0.429, 0.1142, 0.2994], ["H", "2a", 0.4633, 0.9243, 0.1751], ["H", "2a", 0.4733, 0.9143, 0.3745], ["H", "2a", 0.4679, 0.6825, 0.5172], ["H", "2a", 0.4583, 0.5577, 0.9882], ["O", "2a", 0.1735, 0.4769, 0.8043], ["N", "2a", 0.1455, 0.9694, 0.3106], ["N", "2a", 0.253, 0.063, 0.5144], ["N", "2a", 0.4337, 0.5765, 0.3611], ["S", "2a", -0.001, 0.6819, 0.9593]], "relaxed_in": "r²SCAN+rVV10", "starting_structure": "a measured one from the Crystallography Open Database"}, "values": {"electron_mass_mₑ": 3.6, "electron_masses_by_direction_mₑ": {"along a": 1.7, "along b": 6.8, "normal to the ab plane": 8.7}, "electron_density_of_states_mass_mₑ": 3.2, "effective_density_of_conduction_states_at_300_K_per_cm3": 1.4e+20, "conduction_bottom_at": "Γ", "distance_to_the_next_conduction_band_eV": 0.01, "hole_mass_mₑ": "over 50", "hole_masses_by_direction_mₑ": {"along b": "over 50", "at 19° from a": "over 50", "at 19° from the normal to the ab plane": "over 50"}, "hole_density_of_states_mass_mₑ": 22, "effective_density_of_valence_states_at_300_K_per_cm3": 2.6e+21, "valence_top_at": "zone-boundary point k = (0.5, 0, 0)", "distance_to_the_next_valence_band_eV": 0.0}, "ground_state": {"method": "r²SCAN+rVV10", "program": "dft", "energy_above_hull_meV_per_atom": 205, "magnetic_order": "none"}, "notes_on_the_results": {"notes": ["Holes, whose edge lies at the zone-boundary point k = (0.5, 0, 0): 74 mₑ along b, 220 at 19° from a and 290 at 19° from the normal to the ab plane, with a harmonic mean of 140. Their density-of-states mass, with all bands and valleys, is 22.2 mₑ. At the edge's own wavevector, the next band lies 0.03 eV lower. Among the states within 0.1 eV of the edge, that vertical distance falls to zero."], "on_the_method": {"known_error": "We have no test on crystals of molecules or on bands as narrow as its electrons' and holes', whose masses depend strongly on the functional, and whose real carriers often hop as small polarons."}}, "run_times": {"this_property": ["r²SCAN+rVV10 single point with band energies, 6 runs (68 atoms, 16 k-points): from 7 s (bands at 5 k-points) to 1.9 min (bands at 320 k-points) on 16 vCPUs, summing to 4.9 min.", "BoltzTraP2, band interpolation and Boltzmann transport (68 atoms, 4 bands, 127 irreducible k-points): 2 s on 4 vCPUs (Intel Xeon).", "Together these used 78 vCPU-minutes."]}}